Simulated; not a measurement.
{"formula": "Na2PtBr5", "space_group": "Cmcm", "property": "optical response and colour of a metal", "method": {"name": "r²SCAN+rVV10", "program": "dft", "known_error": "In our tests on 21 metals, its reflectance near 633 nm missed the measured one by 4 percentage points in the median, but by 19 to 28 in copper, TiN and AuAl₂, and in an earlier test by 38 in VN."}, "notes": ["The spectrum is that of independent particles, without local fields or spin–orbit coupling. The free electrons' damping isn't calculated, but taken as 0.1 eV. The transitions between bands are smeared by 0.1 eV, and their lifetimes, which would smooth peaks and dips, are left out.", "A reflectance is a flat surface's at normal incidence, and the colour is that of its mirror reflection in daylight. They and ε are means over polarisations. The film is free-standing and has that mean ε, and the sunlight is AM1.5G. The sphere is far smaller than the wavelength, and a value for a range is a mean over photon energy.", "The lowest plasmon is taken as the first energy at which ε₁ rises through zero with an ε₂ under 2, or under 5 if that zero is sharp. The strongest peak of energy loss can lie far higher."], "caution": "Some of these results are doubtful; see the notes after them.", "structure": {"cell": {"a": 5.573, "b": 13.104, "c": 12.768}, "sites": [["Na", "8f", 0, 0.1709, 0.0759], ["Pt", "4c", 0, 0.8111, 0.25], ["Br", "4c", 0, 0.3118, 0.25], ["Br", "8f", 0, 0.0563, 0.6154], ["Br", "8f", 0, 0.3225, 0.611]], "relaxed_in": "r²SCAN+rVV10", "starting_structure": "a calculated one from the Alexandria database"}, "values": {"unscreened_plasma_energy_of_free_electrons_eV": 2.57, "least_unscreened_plasma_energy_over_polarisations_eV": 0.1, "polarisation_of_plasmon_and_onset": "along a", "lowest_plasmon_eV": 2.54, "interband_onset_eV": 4.87, "width_of_clear_window_above_plasmon_eV": 2.33, "reflectance_percent": {"450 nm": 17, "550 nm": 31, "633 nm": 36, "650 nm": 37}, "permittivity_at_633_nm": {"ε1": 3.2, "ε2": 0.55}, "interband_ε2": {"0.5 eV": 0.0, "0.75 eV": 0.0, "1 eV": 0.06, "1.25 eV": 0.29, "1.5 eV": 0.45, "2 eV": 0.47, "3 eV": 2.6, "5 eV": 1.7}, "colour_CIELAB": {"L*": 62, "a*": 2, "b*": 22, "C*": 22}, "sunlight_absorbed_by_an_opaque_piece_percent": 66, "daylight_through_a_10_nm_film_percent": 87, "width_of_hyperbolic_range_eV": 2.0, "absorption_of_a_small_sphere_in_water_um2_per_um3": {"400 to 700 nm": 14, "700 to 1350 nm": 15}, "mean_interband_ε2_from_800_to_2500_nm": 0.16}, "ground_state": {"method": "r²SCAN+rVV10", "program": "dft", "energy_above_hull_meV_per_atom": 68, "magnetic_order": "none"}, "notes_on_the_results": {"notes": ["The free electrons' plasma energy is 2.57 eV (4.4 along a, 0.1 along b and 0.2 along c). The plasmon is given for light polarised along a, where the crystal conducts best. With the transitions between bands, the lowest plasmon lies at 2.54 eV, where that polarisation's ε₁ rises through zero and ε₂, with the free electrons' part, is 0.64. By axis, the lowest plasmons are: 2.54 eV along a, none under 8 eV along b and none under 8 eV along c.", "Up to 8 eV, the mean ε₂ of the transitions between bands has local peaks of 3.3 at 3.3 eV, 3.5 at 4.5 eV and 2.1 at 5.5 eV. For light polarised along a, the ε₂ of the transitions between bands first reaches 1 at 4.87 eV. It stays under 1 from the plasmon up to 4.87 eV, which is a clear window of 2.33 eV.", "At 633 nm, by axis, ε is −2.1 + 0.70i along a, 5.7 + 0.41i along b and 6.1 + 0.53i along c. Depending on the polarisation, it reflects 74% along a, 17% along b and 18% along c, a contrast of 57 points.", "Between 0.5 and 5 eV, a small sphere of it in water absorbs with its most prominent peak at 1.74 eV, where its cross-section for each volume is 67 μm² per μm³ and ε is −3.5 + 0.93i for the polarisation that absorbs most. The sphere's plasmon needs ε₁ near −3.5 and a small ε₂.", "From 0.3 eV, the lowest energy that is looked at, to 2.30 eV the crystal is hyperbolic: ε₁ is negative for one polarisation and positive for another, and in both larger in size than ε₂. The loss matters least at 1.02 eV, where ε is −15 + 1.9i along a, 5.0 + 0.02i along b and 5.3 + 0.10i along c. Its upper end is set by the negative ε₁, and just beyond it ε is −0.60 + 0.62i along a.", "Its free electrons move almost only along one direction. Such a metal often opens a gap by a Peierls distortion, which needs a larger cell or less symmetry than the relaxation allows.", "The remaining notes are on the crystal's structure and ground state.", "In our runs, under 1% of the halogen-rich crystals that began from a measured structure were metals without moments. So the real crystal may distort, split its valences or take moments, and have a gap, though HSE06 seldom opened one in such a metal's own structure."]}, "run_times": {"this_property": ["r²SCAN+rVV10 single point with independent-particle optics (16 atoms, 144 k-points, 208 bands, k·p interpolation between the k-points): 89 s on 16 vCPUs (Intel Xeon)."]}}